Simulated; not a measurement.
{"formula": "C14H12Cl2N2O", "space_group": "P-1", "property": "relaxed structure and formation energy", "method": {"name": "r²SCAN+rVV10", "program": "dft", "known_error": "On molecular and organic crystals with hydrogen in our tests, none with a Hubbard U, it put 14 formation energies 0.1 eV per atom below their measured enthalpies, and made volumes 5% too small, on average. Its competing phases and elements may have used any of our builds. Put on one zero, their energies agreed within 0.13 meV per atom in nine of ten, but about one magnetic run in fifty ended in another state."}, "notes": ["The hull is built from a list of measured and predicted phases of these elements, in the same method. Most of those were relaxed by a learned potential and then loosely by DFT, which in a few left the potential's cell as it was.", "The formation energy leaves out zero-point energy, which matters with so much hydrogen.", "The cohesive energy is relative to free atoms, and not to free molecules.", "An organic compound can lie far above the hull and still keep, since its bonds change only over high barriers.", "The groups are judged by their atoms' distances, and leave out bonds to metals.", "A label such as C1 counts that element's sites, in the structure's order.", "The formation energy is relative to graphite, H₂ molecules, O₂ molecules, N₂ molecules and Cl₂ molecules.", "Our list of phases has no other structure of this formula, so none was compared.", "In a crystal of molecules, the gap in r²SCAN+rVV10 was typically 35 to 45% narrower than by G₀W₀ in our tests."], "structure": {"cell": {"a": 7.856, "b": 8.613, "c": 11.106, "alpha": 97.51, "beta": 105.1, "gamma": 112.99}, "sites": [["C", "2i", 0.0484, 0.3792, 0.2189], ["C", "2i", 0.044, 0.2658, 0.6336], ["C", "2i", 0.0588, 0.3251, 0.4285], ["C", "2i", 0.1206, 0.8298, 0.6381], ["C", "2i", 0.13, 0.8879, 0.4335], ["C", "2i", 0.1306, 0.7765, 0.8373], ["C", "2i", 0.1412, 0.4264, 0.3496], ["C", "2i", 0.1375, 0.3688, 0.5642], ["C", "2i", 0.1858, 0.151, 0.9425], ["C", "2i", 0.2116, 0.9371, 0.5655], ["C", "2i", 0.2355, 0.8225, 0.9767], ["C", "2i", 0.2633, 0.6903, 0.034], ["C", "2i", 0.3306, 0.9875, 0.0626], ["C", "2i", 0.4463, 0.2936, 0.1566], ["H", "2i", 0.0472, 0.0326, 0.9041], ["H", "2i", 0.1084, 0.4559, 0.1574], ["H", "2i", 0.0999, 0.3041, 0.7382], ["H", "2i", 0.1605, 0.2629, 0.9733], ["H", "2i", 0.2489, 0.1693, 0.8656], ["H", "2i", 0.2721, 0.4873, 0.6138], ["H", "2i", 0.347, 0.0548, 0.6161], ["H", "2i", 0.352, 0.7392, 0.1388], ["H", "2i", 0.3574, 0.3442, 0.194], ["H", "2i", 0.4305, -0.0012, 0.1552], ["H", "2i", 0.4587, 0.6073, 0.8795], ["H", "2i", 0.5377, 0.2641, 0.2332], ["O", "2i", 0.2026, 0.5353, 0.979], ["N", "2i", 0.2118, 0.878, 0.7679], ["N", "2i", 0.3186, 0.1345, 0.0529], ["Cl", "2i", 0.247, 1.0177, 0.3449], ["Cl", "2i", 0.3621, 0.6137, 0.4197]], "relaxed_in": "r²SCAN+rVV10", "before_relaxation": {"source": "a measured one from the Crystallography Open Database", "space_group": "P-1", "cell": {"a": 8.28, "b": 8.644, "c": 11.336, "alpha": 97.84, "beta": 104.36, "gamma": 115.03}, "sites": [["C", "2i", 0.0458, 0.3791, 0.2147], ["C", "2i", 0.0585, 0.2802, 0.6235], ["C", "2i", 0.0621, 0.3342, 0.4213], ["C", "2i", 0.1205, 0.8151, 0.6379], ["C", "2i", 0.1205, 0.8694, 0.4361], ["C", "2i", 0.1356, 0.7733, 0.8365], ["C", "2i", 0.1409, 0.4288, 0.3402], ["C", "2i", 0.1465, 0.3769, 0.5535], ["C", "2i", 0.189, 0.1496, 0.9349], ["C", "2i", 0.2089, 0.9167, 0.5631], ["C", "2i", 0.2414, 0.8275, 0.9735], ["C", "2i", 0.269, 0.6989, 0.0296], ["C", "2i", 0.3281, 0.9958, 0.0549], ["C", "2i", 0.4344, 0.3036, 0.1477], ["H", "2i", 0.068, 0.036, 0.903], ["H", "2i", 0.091, 0.437, 0.157], ["H", "2i", 0.108, 0.306, 0.709], ["H", "2i", 0.164, 0.239, 0.952], ["H", "2i", 0.247, 0.165, 0.874], ["H", "2i", 0.266, 0.474, 0.596], ["H", "2i", 0.328, 0.019, 0.607], ["H", "2i", 0.352, 0.751, 0.123], ["H", "2i", 0.373, 0.353, 0.172], ["H", "2i", 0.407, 0.01, 0.139], ["H", "2i", 0.48, 0.616, 0.874], ["H", "2i", 0.5, 0.282, 0.219], ["O", "2i", 0.2106, 0.5432, 0.9768], ["N", "2i", 0.2177, 0.8673, 0.7649], ["N", "2i", 0.317, 0.1411, 0.0441], ["Cl", "2i", 0.231, 0.9944, 0.3446], ["Cl", "2i", 0.366, 0.6107, 0.4028]]}}, "values": {"formation_energy_eV_per_atom": -0.092, "energy_above_hull_meV_per_atom": 305, "cohesive_energy_eV_per_atom": 4.96, "band_gap_eV": 2.45, "gap_is_direct": false, "least_direct_gap_eV": 2.48, "density_g_per_cm3": 1.52, "volume_Å3_per_atom": 10.4, "magnetic_order": "none", "covalent_groups_of_non_metals_per_formula_unit": {"C14H12Cl2N2O": 1}, "dimensions_of_bonding": 0, "is_polar": false, "nearest_neighbours_Å": {"C–H": 1.08, "C–O": 1.23, "C–N": 1.32, "C–C": 1.37, "C–Cl": 1.73}, "neighbours": {"C1, C2, C8 and C10": "1 H at 1.08 Å and 2 C at 1.37 to 1.42 Å (C–C–C 119 to 121°)", "C3 and C11": "3 C at 1.39 to 1.47 Å", "C4 and C6": "1 N at 1.33 to 1.36 Å and 2 C at 1.41 to 1.47 Å", "C5 and C7": "2 C at 1.37 to 1.41 Å (121 to 122° apart) and 1 Cl at 1.73 to 1.74 Å", "C9 and C14": "3 H at 1.09 Å and 1 N at 1.45 to 1.46 Å", "C12": "1 H at 1.11 Å, 1 O at 1.23 Å and 1 C at 1.44 Å (O–C–C 127°)", "C13": "1 H at 1.09 Å, 1 N at 1.32 Å and 1 C at 1.39 Å (N–C–C 131°)", "H1, H2, H3, H4, H5, H6, H7, H8, H9, H10, H11 and H12": "1 C at 1.08 to 1.11 Å", "O": "1 C at 1.23 Å", "N1": "2 C at 1.33 and 1.36 Å (118° apart)", "N2": "3 C (1 at 1.32, 1 at 1.45 and 1 at 1.46 Å)", "Cl1 and Cl2": "1 C at 1.73 to 1.74 Å"}, "lowest_mixture_of_other_formulas": [{"formula": "C", "share_of_atoms": 0.435}, {"formula": "NH4Cl", "space_group": "P-43m", "share_of_atoms": 0.387, "formation_energy_eV_per_atom": -0.706, "structure_is_from": "the Materials Project"}, {"formula": "H2O", "space_group": "R-3", "share_of_atoms": 0.097, "formation_energy_eV_per_atom": -1.067, "structure_is_from": "the Materials Project"}, {"formula": "CH4", "space_group": "I-43m", "share_of_atoms": 0.081, "formation_energy_eV_per_atom": -0.258, "structure_is_from": "the Materials Project"}], "energy_above_that_mixture_meV_per_atom": 305}, "measured": ["The calculation began from the structure of COD 2003650 (Mague et al., Acta Crystallographica C, 1995, doi:10.1107/S0108270195000151)."], "notes_on_the_results": {"notes": ["DFT reaches this structure both by itself and after a learned potential has taken the relaxation's first steps. No distortion of lower symmetry was looked for, except any that an order of spins or orbitals brings, so the crystal may be unstable against one.", "Its volume ends 6% smaller than in the measured structure from which it began. The calculation leaves out thermal and zero-point expansion.", "The strongest bonds, judged by their lengths, form separate C₁₄H₁₂ON₂Cl₂ groups, and the shortest contact between those is H–H at 2.22 Å. Between atoms other than H it is O–O at 3.17 Å.", "No moments survive from a start with parallel spins.", "The band gap is indirect, from the zone-boundary point k = (0, 0, 0.5) to the zone-boundary point k = (0.5, 0, 0). The least direct gap lies at the zone-boundary point k = (0.5, 0, 0). Here k is in the reciprocal axes of the conventional cell."]}, "run_times": {"relaxation_and_ground_state": ["The learned potential PET-MAD, first guess at the structure, which DFT may not use (62 atoms): 67 s on 4 vCPUs (AMD EPYC).", "r²SCAN+rVV10 single point, 2 runs (62 atoms, spin-polarised): 17 s (18 k-points) and 20 s (12 k-points) on 16 vCPUs (AMD EPYC).", "r²SCAN+rVV10 relaxation, 5 runs (62 atoms): from 14 s (18 k-points, 2 steps) to 41 s (12 k-points, 16 steps) on 16 vCPUs (AMD EPYC), summing to 2.2 min.", "r²SCAN+rVV10 single point with band energies, 3 runs (62 atoms, 18 k-points): from 12 s (bands at 15 k-points) to 30 s (bands at 95 k-points) on 16 vCPUs (AMD EPYC), summing to 58 s.", "Together these used 65 vCPU-minutes."]}}